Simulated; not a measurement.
{"formula": "FeTaTe3", "space_group": "P2_1/m", "property": "Bader charges", "method": {"name": "r²SCAN+rVV10, with Bader's analysis of the density", "program": "our DFT code", "known_error": "In our tests on over 100 crystals, our DFT code's and VASP's mean charges of an element differed by 0.01 e in the median, and by about 0.3 e at most, in perchlorates, where our DFT code's match a calculation with all the electrons."}, "notes": ["Sites are numbered by element in the order of the structure's list, and are given only where an element's atoms differ by 0.05 e or more.", "A Bader charge is not an oxidation state: in a salt it's usually smaller, and in an alloy it also counts how the atoms share the space.", "Our own script averages the atoms' charges, and gives any maximum of the density on a bond between two like atoms of a non-metal or metalloid to those atoms.", "The values leave out spin–orbit coupling.", "The remaining notes are on the crystal's structure and ground state.", "r²SCAN's large moments can open a gap in a chalcogenide or pnictide of Fe, Co or Ni that is really a metal, as FeSe is, though a real gap may also be over twice as wide.", "r²SCAN+rVV10 can choose the wrong magnetic order, or give one to a crystal that really has none."], "values": {"mean_charges_e": {"Fe": 0.35, "Ta": 1.33, "Te": -0.56}, "charges_of_unlike_sites_e": {"Te1": -0.52, "Te2": -0.52, "Te3": -0.63}, "mean_basin_volumes_Å3": {"Fe": 13.7, "Ta": 15.4, "Te": 34.9}}, "structure": {"cell": {"a": 7.623, "b": 3.691, "c": 10.413, "beta": 114.04}, "sites": [["Fe", "2e", 0.0339, 0.25, 0.402], ["Ta", "2e", 0.9609, 0.25, 0.8009], ["Te", "2e", 0.2287, 0.25, 0.6782], ["Te", "2e", 0.3237, 0.25, 0.3385], ["Te", "2e", 0.7864, 0.25, 0.0006]], "relaxed_in": "r²SCAN+rVV10", "starting_structure": "a calculated one from the Materials Project"}, "ground_state": {"method": "r²SCAN+rVV10", "program": "our DFT code", "energy_above_hull_meV_per_atom": 0, "magnetic_order": "antiferromagnetic"}, "run_times": {"this_property": ["Our DFT code, r²SCAN+rVV10 single point with Bader charges (10 atoms, 144 k-points, spin-polarised): 33 s on 16 vCPUs (AMD EPYC)."]}}